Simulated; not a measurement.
{"formula": "MgCo3In2", "space_group": "P4/mmm", "property": "magnetic ordering temperature, exchange couplings and magnons", "method": {"name": "r²SCAN linear response, with a classical Monte Carlo", "program": "The DFT code and UppASD 6.0.2"}, "notes": ["The spins are turned slightly, with all the electrons free to relax, and the energy is mapped on E = −Σ J e·e over pairs of unit vectors, so a positive J favours parallel spins.", "The Curie–Weiss temperature is much rougher than an ordering temperature, and can have the wrong sign where couplings compete.", "A coupling's neighbours are the number of such pairs that an atom of its first site has, on average.", "An element's sites are numbered as they come in the structure.", "The remaining notes are on the crystal's structure and ground state.", "r²SCAN puts the magnetic metals Cr, Fe and Co too low in energy beside many of their compounds, so one that has been made can seem unstable, most of all where that element is among its competing phases.", "r²SCAN can give a metal moments that are too large, or that the real one lacks, and can choose the wrong order."], "caution": "Some of these results are doubtful; see the notes after them.", "structure": {"cell": {"a": 3.154, "c": 9.191}, "sites": [["Mg", "1a", 0, 0, 0], ["Co", "1d", 0.5, 0.5, 0.5], ["Co", "2h", 0.5, 0.5, 0.1669], ["In", "2g", 0, 0, 0.3289]], "relaxed_in": "r²SCAN", "starting_structure": "a guess, made by putting other elements into a known structure and scaling its cell"}, "values": {"neel_temperature_K": 245, "mean_field_temperature_K": 430, "curie_weiss_temperature_K": -851, "model_keeps_the_order": true, "magnon_bandwidth_meV": 357, "fastest_magnon_speed_km_per_s": 110, "slowest_magnon_speed_km_per_s": 68, "mean_spins_with_what_they_induce_μB": {"Co1": 1.29, "Co2": 1.37}, "chief_couplings": [{"pair": "Co1–Co2", "distance_Å": 3.06, "neighbours": 2, "spins": "opposed", "J_meV": -37.8}, {"pair": "Co1–Co2", "distance_Å": 4.4, "neighbours": 8, "spins": "half opposed", "J_meV": -7.6}, {"pair": "Co2–Co2", "distance_Å": 3.07, "neighbours": 1, "spins": "opposed", "J_meV": -47.6}, {"pair": "Co2–Co2", "distance_Å": 3.15, "neighbours": 2, "spins": "opposed", "J_meV": -45.2}, {"pair": "Co2–Co2", "distance_Å": 3.15, "neighbours": 2, "spins": "parallel", "J_meV": 7.1}, {"pair": "Co2–Co2", "distance_Å": 4.46, "neighbours": 4, "spins": "opposed", "J_meV": -6.4}, {"pair": "Co1–Co1", "distance_Å": 3.15, "neighbours": 2, "spins": "opposed", "J_meV": -29.7}, {"pair": "Co1–Co1", "distance_Å": 3.15, "neighbours": 2, "spins": "parallel", "J_meV": 7.9}, {"pair": "Co1–Co1", "distance_Å": 4.46, "neighbours": 4, "spins": "opposed", "J_meV": -7.3}]}, "ground_state": {"method": "r²SCAN", "program": "dft", "energy_above_hull_meV_per_atom": 227, "magnetic_order": "antiferromagnetic"}, "notes_on_the_results": {"notes": ["With all its spins parallel, the crystal lies 53 meV per spin above this order in r²SCAN, which is far less than in the model. So its spins don't follow the model, and none of these values can be relied on.", "In this calculation it is a metal.", "All of one atom's couplings add up to: Co1 +176, Co2 +218 meV. In such a sum each counts as positive where it favours this order. The model fades them out between 12 and 24 Å, and each sum is of the faded ones, though the chief couplings are given whole. Pairs that the crystal's symmetry relates have different couplings in this order, which no Heisenberg model on a rigid lattice would give. One cause may be that the order strains the cell, so that the pairs' lengths differ from those listed by up to 0.05 Å. The couplings are therefore averaged for all but the magnons, and then add up to: Co1 +101, Co2 +116 meV. In the model, parallel spins lie 165 meV per spin above this order, with the structure held.", "In the model this order is stable against every small turn, so no spiral, canting or other order lies lower.", "Couplings that oppose this order cancel 47% of those that favour it. The Monte Carlo's figure is sensitive to errors in that share.", "The magnons are from linear spin-wave theory without anisotropy. The higher magnons would be broadened by the electrons' spin flips.", "The response is on a k-mesh of 480 points, with a smearing of 0.1 eV.", "A metal's distant couplings converge slowly. In our test on 142 metals of up to 16 atoms, by the force theorem, a k-mesh 1.5 times as fine, with the couplings faded out by 36 Å, changed the mean-field temperature by a median 1%. It changed those stiffnesses and magnon speeds that we would give as values by a median 3%, and one in ten by over 14%, and it reversed the order's stability against small turns in 9 of the metals.", "The remaining notes are on the crystal's structure and ground state.", "In its magnetic order, a distortion strains the crystal by up to 1.7%, which is averaged out in the structure that is given."]}, "run_times": {"this_property": ["r²SCAN single point (12 atoms, 72 k-points, spin-polarised, light settings): 10 s on 4 vCPUs (AMD EPYC).", "r²SCAN single point with exchange couplings (12 atoms, 480 k-points, spin-polarised): 12 min on 8 vCPUs (Intel Xeon).", "UppASD, classical Heisenberg Monte Carlo temperature scan with the model's ground state and spin waves (6 spins and 5,658 couplings per cell, supercells of some thousands of spins): 7.2 min on 4 vCPUs (AMD EPYC).", "Together these used 2.2 vCPU-hours."]}}